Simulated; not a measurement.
{"formula": "Sc2Ni2Zn", "space_group": "C2/c", "property": "orbital make-up of the electronic states", "method": {"name": "r²SCAN, with Löwdin's projections of the states", "program": "our DFT code", "known_error": "In our tests on 61 crystals, our DFT code and VASP agreed within 0.05 eV on a centre and 1 point on a share nine times in ten, but another choice of orbitals often changes a share by 10 to 60% of itself, and typically moves a centre by 0.1 eV, or by 0.3 for an early metal's d and 0.7 for a metal's p."}, "notes": ["Our DFT code projects the states on free atoms' orbitals, made orthogonal by Löwdin's method, and our own script averages over energy, so counts and shares are approximate.", "A shell's centre is the mean energy of the middle 80% of its filled states, over all its element's atoms, and its marks are the means around their 10% and 90% points. Its count includes its share of the bonds, so a formally empty shell has one too.", "In our tests against measurement (in arXiv:1505.05245 and arXiv:2007.11150), r²SCAN put the d states of Zn and Cd 1.6 to 3.2 eV too high.", "Energies are from the Fermi level, and states are counted down to −12 eV, or −17 for Sc 3d and Zn 3d. A shell may have gaps between its marks, so its centre is a mean and needn't be a level. Weight in a distant band can pull a mark far out, and the centre too.", "Densities of states are of both spins, and are converged to about 5%, except beside narrow peaks and in dips. Those at the Fermi level are averaged over about 0.1 eV, so beside a steep edge they take in its tail.", "The rest of the states lies in shells that aren't named, such as most elements' outer s, or in no orbital, as between the atoms. Most metals' empty p shells aren't projected on, so their neighbours' counts and shares take in part of that weight.", "The d shell of Sc is wide enough to take in part of the neighbours' states, so its weight in the filled states and at the Fermi level can be too high."], "values": {"filled_shells": {"Sc 3d": {"electrons_per_atom": 2.0, "centre_eV": -2.04, "lower_mark_eV": -4.4, "upper_mark_eV": -0.3}, "Ni 3d": {"electrons_per_atom": 8.9, "centre_eV": -2.17, "lower_mark_eV": -3.1, "upper_mark_eV": -1.2}, "Zn 3d": {"electrons_per_atom": 9.9, "centre_eV": -7.3, "lower_mark_eV": -7.4, "upper_mark_eV": -7.2}}, "states_at_the_fermi_level_per_eV_per_atom": 0.64, "mean_states_per_eV_per_atom_in_ranges_from_the_fermi_level": {"−1.5 to 0 eV": 0.77, "−0.3 to 0 eV": 0.64, "0 to 0.3 eV": 0.71, "0 to 1.5 eV": 0.91}, "shares_at_the_fermi_level_percent": {"Sc 3d": 51, "Ni 3d": 22, "the rest": 26}, "states_at_the_fermi_level_per_eV_per_atom_of_its_element": {"Sc 3d": 0.81, "Ni 3d": 0.36, "Zn 3d": 0.012}}, "structure": {"cell": {"a": 8.894, "b": 4.987, "c": 7.365, "beta": 106.04}, "sites": [["Sc", "8f", 0.1475, 0.1573, 0.1472], ["Ni", "8f", 0.1362, 0.3581, 0.5037], ["Zn", "4e", 0, 0.6683, 0.25]], "relaxed_in": "r²SCAN", "starting_structure": "a calculated one from the Alexandria database"}, "ground_state": {"method": "r²SCAN", "program": "our DFT code", "energy_above_hull_meV_per_atom": 23, "magnetic_order": "none"}, "notes_on_the_results": {"notes": ["Within 1.5 eV of the Fermi level the density of states, per eV and atom and averaged over about 0.1 eV, is highest (1.52) at −1.40 eV. Within 1.5 eV of the Fermi level it is lowest (0.54) at −0.45 eV.", "The remaining notes are on the crystal's structure and ground state.", "The crystal lies 23 meV per atom above another structure of this formula, one from OQMD in space group Immm."]}, "run_times": {"this_property": ["Our DFT code, r²SCAN single point with density of states (10 atoms, 320 k-points, 2,250-point k-mesh for the density of states): 34 s on 16 vCPUs (AMD EPYC)."]}}